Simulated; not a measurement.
{"formula": "Pd2Si", "space_group": "P-62m", "property": "relaxed structure and ground state", "method": {"name": "PBE0", "program": "dft", "in_general": "The crystal is relaxed with density functional theory in a plane-wave PAW code, using PBE0, a hybrid functional with a quarter of exact exchange, with spin. DFT starts from a learned potential's guess (PET-MAD or PET-OMat) where that lies near the starting structure, and from the starting structure too where the guess goes far. A few collinear magnetic orders are tried wherever a moment survives, and the relaxation keeps the starting symmetry unless such an order lowers it. All this is at 0 K, for perfectly ordered crystals, without zero-point energy, spin–orbit coupling, a Hubbard U or long-range dispersion forces. Here r²SCAN relaxes each crystal first and searches its magnetic orders. PBE0 then relaxes it again on a coarser k-mesh, and its energy is corrected to the usual mesh by the change that r²SCAN shows between the two. In HSE06, where we tested it, that leaves an error of about 2 meV per atom in an insulator, and up to 20 in a metal. Where both functionals give a crystal no moments and a gap of over 0.15 eV, and r²SCAN shows that the coarser mesh displaces its structure, that is corrected in the same way."}, "notes": ["PBE0 began from r²SCAN's result, and ran on a coarser k-mesh. Its energy is corrected to the usual mesh by the change that r²SCAN shows between the two, which in a metal leaves it uncertain by 5 to 20 meV per atom."], "values": {"volume_Å3_per_atom": 13.99, "density_g_per_cm3": 9.53, "formation_energy_eV_per_atom": -0.856, "band_gap_eV": 0.0, "magnetic_order": "none"}, "structure": {"cell": {"a": 6.446, "c": 3.499}, "sites": [["Pd", "3f", 0.3938, 0, 0], ["Pd", "3g", 0.7353, 0, 0.5], ["Si", "1a", 0, 0, 0], ["Si", "2d", "1/3", "2/3", 0.5]], "relaxed_in": "PBE0", "starting_structure": "a measured one from the Crystallography Open Database", "before_relaxation": {"space_group": "P-62m", "cell": {"a": 6.496, "c": 3.433}, "sites": [["Pd", "3f", 0.3938, 0, 0], ["Pd", "3g", 0.7364, 0, 0.5], ["Si", "1a", 0, 0, 0], ["Si", "2d", "1/3", "2/3", 0.5]]}}, "measured": ["Measured at an unlisted temperature: a = 6.496 Å and c = 3.433 Å (Acta Chemica Scandinavica 20, 2381, 1966; COD 9017376). The relaxed volume is 0.4% larger. In the measured cell, the relaxed fractional coordinates put every atom within 0.01 Å of its measured place."], "notes_on_the_results": {"notes": ["Relaxed Pd₂Si: space group P-62m, 9 atoms in the primitive cell, 13.99 Å³ per atom, 9.53 g/cm³", "Neighbours: Pd1 has 5 Si (1 at 2.54 and 4 at 2.64 Å) and 6 Pd (2 at 2.81 and 4 at 2.84 Å). Pd2 has 4 Si (2 at 2.40 and 2 at 2.44 Å) and 8 Pd (2 at 2.81, 4 at 2.84 and 2 at 2.96 Å) [distorted cuboctahedron]. Si1 has 9 Pd (6 at 2.44 and 3 at 2.54 Å) [tricapped trigonal prism]. Si2 has 9 Pd (3 at 2.40 and 6 at 2.64 Å). The shortest Si–Si distance is 3.50 Å.", "Formation energy: −0.856 eV per atom, from fcc Pd (space group Fm-3m, ferromagnetic in the lowest state that our search found in PBE0, unlike the real metal) and Si (space group Fd-3m).", "Magnetism: no moments. No lower state with moments came from a search in r²SCAN, or from a start with high spins in PBE0.", "r²SCAN had relaxed the crystal to 14.11 Å³ per atom.", "Band gap (PBE0): none, so it is a metal."]}, "run_times": {"this_calculation": ["r²SCAN single point, 7 runs (9 atoms): from 4 s (112 k-points) to 76 s (360 k-points, spin-polarised, light settings) on 4 vCPUs, summing to 3.3 min.", "r²SCAN relaxation (9 atoms, 396 k-points, 5 steps): 95 s on 4 vCPUs (Intel Xeon).", "PBE0 single point, 3 runs (9 atoms, 112 k-points): from 23 s to 2.2 min (spin-polarised) on 16 vCPUs, summing to 4.2 min.", "PBE0 relaxation (9 atoms, 112 k-points, 4 steps): 2.3 min on 16 vCPUs (AMD EPYC).", "Together these used 2.1 vCPU-hours."]}}